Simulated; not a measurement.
{"material": "amorphous SiO₂/largely crystalline HfO₂ with an oxide layer of 75% Ti and 25% Ga", "family": "dipole layers between amorphous silica and largely crystalline hafnia", "design": {"dopant": "Ga", "codopant": "Ti", "share": 75}, "added_cations_1e14_per_cm2": {"Ga": 1.81, "Ti": 5.44}, "method": "Learned potentials made this structure. NEP89 quenched the two films, and PET-MAD relaxed them, and then, with every mass set to 25 u, melted the middle of the stack at 5000 K, held it at 3200 K for 4.5 ps, cooled it to 1400 K in 9 ps and then to 100 K, and relaxed it. r²SCAN at 500 eV (PAW, Γ point, dipole correction) then relaxed it for up to 12 steps, towards 0.12 eV/Å. Atoms tagged 0 stayed where the potentials put them, and those tagged 2 moved as one body. The undoped stacks' and crystalline oxides' values were calculated beforehand in the DFT code, with the same PAW files. A threshold shift is the vacuum step of a blank, which is the same stack with a layer of HfO₂, less this stack's.", "check_against_measurements": "This method missed its check: for six elements, differences between mean shifts were 0.32 V off, where 0.25 was allowed and predicting no change gives 0.44. That supports a large change's direction, and not its size. The other quantities are unchecked. No measured shift was compared for Ga. Measured with Ti alone, in other stacks: about +0.25 V for 1 nm of its oxide (Maeng et al., Applied Physics Letters 96, 082905, 2010).", "limits": "There is no silicon channel, gate metal or fixed charge, and the layer was put at the interface by hand. The potentials have no explicit long-range electrostatics. PET-MAD's energies favour large dipoles more than r²SCAN's do, so it probably exaggerates differences between layers. The slab's free faces can set its gap. The melt's height is fixed by an assumed volume for each oxide, which the added thickness mostly repeats.", "note": "This is one small glass. Its step scatters from glass to glass by 0.6 to 1.2 V, depending on the layer, so only the mean of many is a prediction. A state's shares are as the DFT code divides it among the atoms, and another division would give other shares.", "zero_of_the_shifts": "The blank only adds HfO₂ to HfO₂, which should shift nothing, yet its vacuum step lies 0.26 ± 0.05 V from that of the stack with no layer, for an unknown cause. So the zero of these shifts is unsure by about that much, and those from the blank were mostly more negative than the measured ones.", "threshold_shift_of_all_cells_V": {"mean": 0.003, "standard_error": 0.065, "cells": 126, "mean_from_the_stack_with_no_layer": 0.259}, "r2SCAN": {"vacuum_step_hafnia_less_silica_eV": -2.729, "slab_gap_eV": 2.749, "highest_filled_state_shares": {"O": 0.94, "Si": 0.03, "Hf": 0.01, "Ti": 0.0, "Ga": 0.01}, "lowest_empty_state_shares": {"O": 0.22, "Si": 0.0, "Hf": 0.06, "Ti": 0.72, "Ga": 0.0}, "threshold_shift_V": 1.5, "largest_force_left_eV_per_angstrom": 0.117, "dopants": {"Ga": {"effective_coordination_number": 3.5, "oxygen_bond_angstrom": 1.819, "share_of_its_oxygens_on_Si": 0.75, "share_of_its_oxygens_on_Hf": 0.12}, "Ti": {"effective_coordination_number": 4.22, "oxygen_bond_angstrom": 1.865, "share_of_its_oxygens_on_Si": 0.24, "share_of_its_oxygens_on_Hf": 0.68}}, "Si_O_Si_bridges": 41, "oxygens_on_one_Si": 14, "O_O_bonds": 0}, "structure_from_the_learned_potentials": {"cell_angstrom": [10.5, 10.5, 29.0], "elements": "O Si O O Si Si O O O O O Si O Si O Si O O Si O O O O Si Si O Si O Si O Si O O O Si Si O O Si O O O Si O Si O Si Si Si O O O Si Si O O O Si O O O O O O O Si O O O O O O O O O Hf Hf O O O O O O O O Hf O O O O O O O Hf O O O O O O Hf Hf O O O O Hf O Hf Hf O O O Hf Hf O O O O Hf O O O Hf O Hf O O O Hf Hf Hf O Hf O Hf O Hf Hf Hf Hf O O Hf O O O Ti O Ga Ti Ti O Ti O Ti O O O O O O O O Ti Ga O", "tags": "10000011001001100010110110111100101010111001000100110000111000100000101021221112222212211222121221111221111112211112122111212222222222111122111111111111111111111111111", "positions_angstrom": [[8.723, 9.399, 9.868], [5.124, 1.172, 6.443], [5.323, 3.706, 8.781], [8.865, 1.651, 6.146], [7.66, 2.62, 6.665], [10.136, 1.412, 7.116], [9.119, 1.764, 10.53], [3.493, 0.6, 10.598], [8.237, 4.099, 6.413], [4.528, 6.225, 8.787], [10.346, 9.011, 12.14], [8.641, 9.618, 8.273], [7.549, 8.554, 5.422], [4.031, 0.202, 16.422], [3.63, 1.68, 15.899], [0.167, 6.698, 8.807], [8.772, 8.165, 7.571], [3.753, 8.69, 9.248], [2.876, 9.974, 9.597], [9.89, 0.076, 7.995], [10.179, 4.117, 10.48], [5.201, 8.297, 12.401], [0.75, 8.021, 8.011], [9.294, 8.399, 11.027], [1.413, 9.451, 12.022], [2.434, 0.303, 8.307], [6.426, 7.494, 11.621], [7.948, 8.051, 11.858], [2.436, 1.543, 11.412], [3.177, 4.295, 10.039], [5.025, 7.752, 8.832], [9.002, 6.321, 5.603], [5.96, 1.882, 10.533], [10.246, 2.674, 8.145], [8.545, 2.113, 12.016], [6.013, 2.256, 8.978], [7.665, 3.486, 18.306], [3.163, 4.462, 7.384], [10.349, 2.64, 9.814], [3.395, 2.709, 12.11], [3.641, 6.185, 12.213], [3.552, 1.296, 6.063], [1.809, 5.321, 7.082], [8.327, 6.14, 17.885], [9.44, 5.14, 6.631], [1.423, 5.681, 8.635], [2.34, 0.419, 6.697], [10.304, 4.376, 12.106], [8.935, 7.883, 5.963], [7.305, 10.165, 7.549], [1.622, 9.366, 10.412], [5.054, 0.268, 17.764], [4.047, 4.688, 8.776], [1.264, 8.144, 6.462], [5.156, 1.198, 8.081], [0.493, 4.634, 6.361], [6.142, 7.767, 10.016], [3.833, 7.571, 12.963], [8.258, 1.052, 13.218], [9.471, 5.82, 8.109], [0.996, 1.225, 6.291], [10.416, 8.448, 5.558], [9.174, 5.328, 12.667], [2.024, 6.709, 6.215], [6.22, 2.295, 5.953], [6.49, 9.203, 6.5], [7.465, 2.416, 8.269], [5.609, 8.139, 7.356], [10.108, 7.182, 10.255], [2.268, 9.375, 6.175], [1.284, 2.091, 10.382], [5.518, 10.246, 5.766], [4.279, 5.063, 23.528], [2.509, 8.539, 12.814], [6.764, 10.312, 21.761], [8.238, 3.313, 23.148], [9.466, 6.934, 19.481], [5.299, 8.606, 19.969], [2.744, 6.978, 17.149], [1.514, 3.309, 21.762], [4.281, 8.561, 23.525], [6.761, 3.314, 21.765], [9.486, 3.321, 21.56], [4.282, 1.562, 23.525], [10.061, 0.931, 15.481], [5.649, 5.063, 22.055], [4.239, 10.314, 21.568], [0.27, 10.397, 17.982], [10.162, 4.978, 19.919], [1.514, 6.809, 21.764], [1.839, 1.557, 23.575], [9.534, 1.565, 23.514], [4.945, 9.952, 15.314], [0.4, 5.06, 22.047], [8.238, 6.352, 15.043], [7.093, 8.564, 23.576], [1.838, 5.057, 23.577], [8.079, 1.45, 19.742], [5.826, 5.127, 16.022], [5.373, 1.588, 19.881], [7.487, 4.958, 13.642], [0.403, 8.558, 22.045], [4.235, 6.815, 21.57], [0.231, 8.608, 19.835], [5.588, 5.196, 19.813], [8.254, 3.587, 14.921], [6.683, 1.625, 18.201], [2.995, 5.181, 19.262], [4.132, 6.908, 19.433], [0.404, 1.559, 22.044], [7.094, 1.562, 23.575], [5.245, 6.83, 17.743], [10.107, 8.357, 16.43], [9.182, 10.205, 19.445], [3.83, 3.226, 19.373], [1.839, 8.561, 23.576], [7.81, 9.735, 15.125], [6.763, 6.812, 21.766], [1.516, 10.31, 21.759], [1.732, 5.107, 17.404], [8.222, 8.512, 19.47], [5.426, 3.679, 13.774], [9.532, 5.065, 23.521], [9.31, 3.17, 19.459], [9.534, 8.561, 23.516], [8.24, 6.811, 23.149], [4.234, 3.318, 21.57], [9.486, 6.814, 21.56], [7.092, 5.062, 23.578], [2.984, 3.308, 23.154], [8.24, 10.311, 23.146], [5.651, 1.562, 22.054], [9.489, 10.313, 21.56], [2.986, 10.309, 23.152], [0.188, 1.589, 19.943], [6.517, 5.156, 17.954], [10.406, 2.829, 17.832], [4.836, 3.269, 15.637], [2.986, 6.808, 23.154], [5.652, 8.563, 22.053], [4.091, 10.213, 19.49], [2.795, 1.353, 19.467], [0.514, 6.707, 18.185], [1.373, 8.571, 17.926], [9.919, 2.831, 12.734], [6.381, 1.723, 15.922], [5.561, 0.992, 13.143], [9.202, 10.044, 16.211], [2.311, 3.18, 17.971], [2.862, 4.653, 11.74], [4.248, 6.387, 16.101], [1.166, 1.629, 18.332], [1.67, 0.525, 12.456], [6.428, 0.34, 14.669], [6.448, 6.021, 12.262], [9.446, 6.5, 16.271], [5.176, 3.292, 17.827], [1.281, 4.7, 12.563], [3.3, 4.753, 16.014], [8.126, 0.175, 17.631], [7.354, 3.231, 12.158], [2.751, 9.962, 17.103], [4.088, 7.268, 14.579], [2.838, 8.554, 19.365], [5.463, 2.466, 12.241], [9.216, 2.174, 14.506], [0.254, 5.271, 16.064]]}, "structure_after_r2SCAN": {"cell_angstrom": [10.5, 10.5, 29.0], "elements": "O Si O O Si Si O O O O O Si O Si O Si O O Si O O O O Si Si O Si O Si O Si O O O Si Si O O Si O O O Si O Si O Si Si Si O O O Si Si O O O Si O O O O O O O Si O O O O O O O O O Hf Hf O O O O O O O O Hf O O O O O O O Hf O O O O O O Hf Hf O O O O Hf O Hf Hf O O O Hf Hf O O O O Hf O O O Hf O Hf O O O Hf Hf Hf O Hf O Hf O Hf Hf Hf Hf O O Hf O O O Ti O Ga Ti Ti O Ti O Ti O O O O O O O O Ti Ga O", "tags": "10000011001001100010110110111100101010111001000100110000111000100000101021221112222212211222121221111221111112211112122111212222222222111122111111111111111111111111111", "positions_angstrom": [[8.709, 9.398, 9.871], [5.124, 1.172, 6.443], [5.323, 3.706, 8.781], [8.865, 1.651, 6.146], [7.66, 2.62, 6.665], [10.136, 1.412, 7.116], [9.061, 1.758, 10.478], [3.445, 0.6, 10.616], [8.237, 4.099, 6.413], [4.528, 6.225, 8.787], [10.304, 9.002, 12.137], [8.641, 9.618, 8.273], [7.549, 8.554, 5.422], [4.029, -0.016, 16.093], [3.589, 1.465, 15.609], [0.167, 6.698, 8.807], [8.772, 8.165, 7.571], [3.753, 8.69, 9.248], [2.863, 9.967, 9.591], [9.89, 0.076, 7.995], [10.121, 4.114, 10.446], [5.152, 8.339, 12.32], [0.75, 8.021, 8.011], [9.261, 8.383, 11.018], [1.356, 9.465, 11.996], [2.434, 0.303, 8.307], [6.393, 7.523, 11.574], [7.914, 8.05, 11.858], [2.357, 1.536, 11.398], [3.188, 4.247, 10.034], [5.025, 7.752, 8.832], [9.002, 6.321, 5.603], [5.982, 1.796, 10.5], [10.246, 2.674, 8.145], [8.434, 2.135, 11.924], [6.013, 2.256, 8.978], [7.587, 3.335, 18.025], [3.163, 4.462, 7.384], [10.303, 2.635, 9.792], [3.285, 2.712, 12.102], [3.516, 6.261, 12.046], [3.552, 1.296, 6.063], [1.809, 5.321, 7.082], [8.273, 5.989, 17.605], [9.44, 5.14, 6.631], [1.423, 5.681, 8.635], [2.34, 0.419, 6.697], [10.214, 4.382, 12.063], [8.935, 7.883, 5.963], [7.305, 10.165, 7.549], [1.593, 9.365, 10.395], [5.014, 0.104, 17.458], [4.047, 4.688, 8.776], [1.264, 8.144, 6.462], [5.156, 1.198, 8.081], [0.493, 4.634, 6.361], [6.166, 7.791, 9.978], [3.777, 7.607, 12.841], [8.096, 1.087, 13.129], [9.471, 5.82, 8.109], [0.996, 1.225, 6.291], [10.416, 8.448, 5.558], [9.066, 5.322, 12.604], [2.024, 6.709, 6.215], [6.22, 2.295, 5.953], [6.49, 9.203, 6.5], [7.465, 2.416, 8.269], [5.609, 8.139, 7.356], [10.092, 7.175, 10.257], [2.268, 9.375, 6.175], [1.228, 2.087, 10.366], [5.518, 10.246, 5.766], [4.175, 4.912, 23.199], [2.464, 8.585, 12.806], [6.659, 10.161, 21.431], [8.134, 3.161, 22.818], [9.399, 6.796, 19.161], [5.206, 8.438, 19.641], [2.726, 6.768, 16.984], [1.409, 3.158, 21.432], [4.177, 8.41, 23.196], [6.656, 3.162, 21.436], [9.381, 3.17, 21.231], [4.177, 1.411, 23.196], [10.014, 0.887, 15.254], [5.544, 4.912, 21.726], [4.134, 10.163, 21.239], [0.285, 10.273, 17.669], [10.095, 4.834, 19.609], [1.409, 6.658, 21.435], [1.735, 1.406, 23.246], [9.429, 1.413, 23.184], [5.001, 9.794, 15.007], [0.296, 4.908, 21.718], [8.127, 6.373, 14.869], [6.989, 8.412, 23.247], [1.734, 4.906, 23.248], [8.02, 1.292, 19.424], [5.778, 4.992, 15.735], [5.293, 1.439, 19.564], [7.352, 4.931, 13.538], [0.299, 8.407, 21.715], [4.13, 6.663, 21.24], [0.156, 8.467, 19.509], [5.505, 5.035, 19.498], [8.131, 3.591, 14.865], [6.63, 1.472, 17.893], [2.904, 4.984, 18.989], [4.016, 6.738, 19.086], [0.299, 1.407, 21.714], [6.99, 1.41, 23.246], [5.205, 6.675, 17.463], [10.106, 8.242, 16.147], [9.137, 10.058, 19.105], [3.77, 3.057, 19.054], [1.735, 8.409, 23.246], [7.829, 9.608, 14.803], [6.658, 6.661, 21.436], [1.412, 10.159, 21.429], [1.65, 4.927, 17.102], [8.163, 8.382, 19.139], [5.332, 3.7, 13.578], [9.428, 4.913, 23.192], [9.237, 3.036, 19.132], [9.429, 8.41, 23.187], [8.135, 6.659, 22.819], [4.129, 3.166, 21.241], [9.382, 6.662, 21.23], [6.987, 4.911, 23.249], [2.88, 3.157, 22.825], [8.135, 10.16, 22.816], [5.546, 1.41, 21.724], [9.385, 10.162, 21.23], [2.881, 10.157, 22.822], [0.114, 1.466, 19.613], [6.473, 5.015, 17.65], [10.367, 2.768, 17.518], [4.738, 3.093, 15.379], [2.881, 6.657, 22.825], [5.547, 8.412, 21.724], [4.019, 10.032, 19.16], [2.717, 1.178, 19.116], [0.444, 6.551, 17.865], [1.329, 8.416, 17.595], [9.801, 2.836, 12.683], [6.361, 1.598, 15.661], [5.402, 1.019, 13.025], [9.188, 9.926, 15.884], [2.278, 3.012, 17.633], [2.763, 4.682, 11.686], [4.211, 6.214, 15.855], [1.106, 1.511, 18.011], [1.584, 0.533, 12.443], [6.446, 0.254, 14.371], [6.34, 6.047, 12.198], [9.418, 6.396, 16.003], [5.112, 3.144, 17.512], [1.192, 4.704, 12.528], [3.242, 4.588, 15.742], [8.109, 0.037, 17.306], [7.263, 3.264, 12.048], [2.78, 9.663, 16.734], [4.04, 7.222, 14.432], [2.746, 8.409, 19.084], [5.331, 2.473, 12.096], [9.122, 2.206, 14.432], [0.219, 5.161, 15.729]]}, "run_times": ["melt and quench of 2 cells with the learned potential PET-MAD, 64 runs (167 atoms): 2,525 to 5,817 s each on 4 vCPUs (AMD EPYC, Intel Xeon).", "r²SCAN relaxation, 128 runs (167 atoms): 104 to 1,191 s each on 16 vCPUs (AMD EPYC, Intel Xeon).", "HSE06 single point, 4 runs (167 atoms): 773 to 1,158 s each on 16 vCPUs (Intel Xeon)."]}